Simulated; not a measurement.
{"material": "amorphous Zr₀.₉P₀.₁O₂.₀₅ on Si", "family": "amorphous insulators on silicon, germanium and other cubic channels", "design": {"channel": "Si", "host": "Zr", "guest": "P", "share": 0.1, "nitrogen": 0}, "what": "one periodic stack of amorphous Zr₀.₉P₀.₁O₂.₀₅ and Si(001), with two interfaces", "formula": "Zr33O92P4Si88", "method": "A stack is periodic, with two abrupt interfaces on Si(001), and has no native oxide, interlayer, hydrogen or fixed charge. The insulator has just enough extra anions to take the electrons of the faces' cut bonds. The insulator was melted and quenched between the faces by the learned potential PET-MAD, with every mass set to 25 u, under restraints that keep the channel whole, its back bonds free of anions, the anions apart and the film unpolarised. Then r²SCAN relaxed it for up to about eight steps at one k-point, with the channel's inner planes held, and lined up the two sides by the potentials at their atoms. The insulator's edges are medians over 6 cells of the glass alone, which PET-MAD quenched and r²SCAN relaxed. They are from PBE0 with 1/ε∞ of exact exchange, in one snapshot of PET-MAD's zero-point and 300 K vibrations. The channel's edges are HSE06's at r²SCAN's lattice, with the valence edge raised as spin–orbit coupling raises r²SCAN's. The code is our DFT code, but for the channel's lattice and spin–orbit shift and the glass's ε∞, which are VASP's.", "check_against_measurements": {"summary": "This method failed its check, against internal photoemission from one group on 12 channels and photoemission from seven groups on silicon. Between channels, a change in the insulator's conduction edge over the channel's valence edge was 0.68 eV off (root mean square), where 0.5 was allowed and predicting no change gives 0.70. A change of insulator was 0.69 eV off for electrons, against 0.64, and 0.87 for holes, against 0.92. Without silica, both were about twice as far off as predicting no change. Against internal photoemission, the conduction edges of insulators other than silica lay 0.5 eV too low on silicon, on average, and 0.5 eV too high on germanium. Barriers for holes were 0.7 eV too high on average, and Al₂O₃'s and HfO₂'s on silicon 0.9 to 2.3 eV too high. Nine of the alloy channels weren't compared, SiGe among them. The channel's gap, which the barrier for electrons subtracts, is unchecked, as are the density, the permittivity and the bonds.", "properties": {}}, "caveats": ["The potential feels no long-range field, and it sets where the ions near the interface end up, and so the interface's dipole. Melting eight pairs again in r²SCAN moved their mean barriers by up to 0.7 eV, and the standard errors leave that out.", "A stack has a gap if r²SCAN gives it over 0.3 eV at its one k-point. The others are averaged in, and the mean is unsound if they are the majority.", "By our own rule, a cell is partly crystallised if its cations' strongest Bragg peak is over half a perfect crystal's. Glassy ones have 0.15 to 0.4 of it, and some lie between.", "The hybrid's gaps of these glasses can miss those of real films by about 2 eV either way. Silica's is 9.9 eV against a measured 8.9 (Afanas'ev and Stesmans, 2000)."], "why_null": "On silicon, melts by this potential put the conduction edges of Al₂O₃, AlN and ZrO₂ 0.9 to 1.7 eV below those from internal photoemission, so such melts' barriers are left null where the cations are mostly Al or mostly Zr.", "against_photoemission": "This very pair wasn't compared. In the check's ZrO₂ on Si, the insulator's conduction edge over the channel's valence edge is 0.57 eV below the median of 3 series of measurements (whose values span 1.0 eV), and the barrier for holes is 0.30 eV above the median of 3 series of measurements (whose values span 0.6 eV). This design may miss by another amount.", "this_stack": {"electron_barrier_ev": null, "hole_barrier_ev": null, "r2scan_gap_at_one_k_point_ev": 1.087}, "mean_of_all_stacks": {"electron_barrier_ev": null, "hole_barrier_ev": null, "percent_with_a_gap": 90.0}, "partly_crystallised": false, "strongest_bragg_peak_of_the_cations": 0.324, "mean_atom_of_the_channel_faces": {"bonds_to_insulator_anions": 2.0, "bonds_to_insulator_cations": 0.0, "bonds_along_the_face": 0.0, "share_with_under_four_bonds": 0.0}, "largest_force_left_ev_angstrom": 0.105, "quench_ps": 13.8, "structure_from_learned_potential": {"lattice_angstrom": [[10.88, 0.0, 0.0], [0.0, 10.88, 0.0], [0.0, 0.0, 30.677]], "sites_fractional": [["Si", 0.9813, 0.9761, 0.4449], ["Si", 0.2736, 0.2713, 0.4428], ["Si", 0.9843, 0.4797, 0.4433], ["Si", 0.2814, 0.7721, 0.4394], ["Si", 0.4782, 0.9859, 0.4503], ["Si", 0.7786, 0.265, 0.4449], ["Si", 0.4817, 0.4755, 0.4398], ["Si", 0.7753, 0.7711, 0.446], ["Si", 0.1278, 0.3755, 0.3992], ["Si", 0.3781, 0.1233, 0.4009], ["Si", 0.127, 0.8748, 0.3997], ["Si", 0.3839, 0.6265, 0.3967], ["Si", 0.6298, 0.3673, 0.3998], ["Si", 0.8773, 0.1198, 0.4], ["Si", 0.626, 0.8801, 0.4044], ["Si", 0.8766, 0.6256, 0.4008], ["Si", 0.0018, 0.2481, 0.3555], ["Si", 0.2496, 0.0027, 0.3555], ["Si", 0.0014, 0.7495, 0.3554], ["Si", 0.2507, 0.5028, 0.3546], ["Si", 0.5019, 0.247, 0.3552], ["Si", 0.7481, 0.0, 0.3561], ["Si", 0.5084, 0.7547, 0.3553], ["Si", 0.7491, 0.501, 0.3559], ["Si", 0.125, 0.125, 0.3103], ["Si", 0.375, 0.375, 0.3103], ["Si", 0.125, 0.625, 0.3103], ["Si", 0.375, 0.875, 0.3103], ["Si", 0.625, 0.125, 0.3103], ["Si", 0.875, 0.375, 0.3103], ["Si", 0.625, 0.625, 0.3103], ["Si", 0.875, 0.875, 0.3103], ["Si", 0.0, 0.0, 0.266], ["Si", 0.25, 0.25, 0.266], ["Si", 0.0, 0.5, 0.266], ["Si", 0.25, 0.75, 0.266], ["Si", 0.5, 0.0, 0.266], ["Si", 0.75, 0.25, 0.266], ["Si", 0.5, 0.5, 0.266], ["Si", 0.75, 0.75, 0.266], ["Si", 0.125, 0.375, 0.2217], ["Si", 0.375, 0.125, 0.2217], ["Si", 0.125, 0.875, 0.2217], ["Si", 0.375, 0.625, 0.2217], ["Si", 0.625, 0.375, 0.2217], ["Si", 0.875, 0.125, 0.2217], ["Si", 0.625, 0.875, 0.2217], ["Si", 0.875, 0.625, 0.2217], ["Si", 0.0, 0.25, 0.1773], ["Si", 0.25, 0.0, 0.1773], ["Si", 0.0, 0.75, 0.1773], ["Si", 0.25, 0.5, 0.1773], ["Si", 0.5, 0.25, 0.1773], ["Si", 0.75, 0.0, 0.1773], ["Si", 0.5, 0.75, 0.1773], ["Si", 0.75, 0.5, 0.1773], ["Si", 0.125, 0.125, 0.133], ["Si", 0.375, 0.375, 0.133], ["Si", 0.125, 0.625, 0.133], ["Si", 0.375, 0.875, 0.133], ["Si", 0.625, 0.125, 0.133], ["Si", 0.875, 0.375, 0.133], ["Si", 0.625, 0.625, 0.133], ["Si", 0.875, 0.875, 0.133], ["Si", 0.9938, 0.0055, 0.0839], ["Si", 0.2546, 0.2483, 0.0889], ["Si", 0.0041, 0.4964, 0.091], ["Si", 0.2454, 0.7582, 0.0877], ["Si", 0.5006, 0.9968, 0.0892], ["Si", 0.7465, 0.2542, 0.0849], ["Si", 0.4992, 0.4958, 0.0876], ["Si", 0.7472, 0.7575, 0.0899], ["Si", 0.1397, 0.3859, 0.0464], ["Si", 0.3753, 0.1161, 0.0449], ["Si", 0.1171, 0.8749, 0.0385], ["Si", 0.3786, 0.6335, 0.0472], ["Si", 0.6135, 0.3703, 0.0375], ["Si", 0.8723, 0.1403, 0.0356], ["Si", 0.6288, 0.8842, 0.0428], ["Si", 0.8727, 0.6226, 0.0525], ["Si", 0.0377, 0.2583, 0.9981], ["Si", 0.2306, 0.0223, 0.9972], ["Si", 0.0041, 0.7152, 0.0028], ["Si", 0.237, 0.5371, 0.0008], ["Si", 0.4927, 0.2197, 0.9922], ["Si", 0.7191, 0.0294, 0.9932], ["Si", 0.5304, 0.7272, 0.0032], ["Si", 0.7414, 0.5216, 0.0046], ["Zr", 0.816, 0.0346, 0.6254], ["O", 0.7292, 0.1805, 0.8502], ["O", 0.5072, 0.7314, 0.5389], ["Zr", 0.2973, 0.8007, 0.6853], ["O", 0.8405, 0.7936, 0.7321], ["O", 0.7238, 0.7338, 0.8046], ["O", 0.1952, 0.3876, 0.7354], ["O", 0.52, 0.0427, 0.4971], ["O", 0.7765, 0.9544, 0.9526], ["Zr", 0.5224, 0.3382, 0.6207], ["O", 0.2684, 0.0189, 0.9452], ["O", 0.4125, 0.9576, 0.6817], ["Zr", 0.3879, 0.6457, 0.9133], ["Zr", 0.0235, 0.4398, 0.7626], ["Zr", 0.2377, 0.5367, 0.6355], ["Zr", 0.6039, 0.3158, 0.7279], ["O", 0.6564, 0.4799, 0.8473], ["O", 0.3697, 0.4179, 0.643], ["O", 0.1018, 0.4113, 0.6379], ["P", 0.713, 0.8109, 0.7101], ["Zr", 0.3185, 0.2511, 0.7243], ["O", 0.3891, 0.2497, 0.9552], ["Zr", 0.8166, 0.8203, 0.5474], ["O", 0.8862, 0.5113, 0.8038], ["O", 0.3324, 0.5378, 0.8558], ["O", 0.2701, 0.158, 0.7779], ["O", 0.5384, 0.5222, 0.4849], ["O", 0.4589, 0.6497, 0.7752], ["O", 0.033, 0.5307, 0.4897], ["O", 0.8375, 0.4823, 0.9665], ["O", 0.9312, 0.9599, 0.5769], ["O", 0.2139, 0.9276, 0.6442], ["O", 0.7336, 0.7262, 0.4956], ["Zr", 0.7963, 0.3577, 0.8348], ["O", 0.7517, 0.6312, 0.8993], ["O", 0.3747, 0.8778, 0.459], ["O", 0.2781, 0.6199, 0.7098], ["O", 0.7113, 0.1718, 0.707], ["O", 0.8802, 0.8728, 0.4652], ["Zr", 0.0835, 0.8741, 0.5982], ["O", 0.2298, 0.2201, 0.49], ["O", 0.2119, 0.8145, 0.5559], ["O", 0.4362, 0.394, 0.7485], ["O", 0.0415, 0.9139, 0.9197], ["O", 0.2195, 0.3387, 0.8682], ["O", 0.9861, 0.7378, 0.5585], ["O", 0.725, 0.9171, 0.6761], ["Zr", 0.3243, 0.5348, 0.7641], ["O", 0.0972, 0.1339, 0.885], ["Zr", 0.1058, 0.1552, 0.5302], ["Zr", 0.2155, 0.2201, 0.9241], ["O", 0.1314, 0.7095, 0.6456], ["Zr", 0.5731, 0.0445, 0.6935], ["O", 0.8843, 0.371, 0.4518], ["O", 0.7761, 0.4826, 0.5291], ["O", 0.6645, 0.6951, 0.6884], ["O", 0.8894, 0.6146, 0.6643], ["O", 0.2386, 0.5652, 0.5716], ["Zr", 0.4227, 0.0653, 0.808], ["O", 0.865, 0.1955, 0.6037], ["O", 0.1656, 0.4912, 0.8088], ["O", 0.7096, 0.9667, 0.5663], ["O", 0.5459, 0.526, 0.917], ["Zr", 0.8944, 0.6935, 0.8023], ["O", 0.6015, 0.9952, 0.8284], ["O", 0.2144, 0.1511, 0.6805], ["Zr", 0.385, 0.7896, 0.5765], ["O", 0.1368, 0.1423, 0.99], ["O", 0.3049, 0.5254, 0.954], ["O", 0.9276, 0.7224, 0.9564], ["Zr", 0.9492, 0.322, 0.6467], ["O", 0.1138, 0.5388, 0.8881], ["P", 0.7347, 0.0496, 0.8313], ["Zr", 0.085, 0.0193, 0.6963], ["O", 0.0203, 0.6277, 0.75], ["O", 0.4614, 0.7591, 0.958], ["O", 0.9953, 0.288, 0.541], ["O", 0.4154, 0.2011, 0.5885], ["O", 0.7378, 0.3243, 0.77], ["O", 0.9706, 0.9016, 0.658], ["O", 0.7886, 0.0578, 0.7851], ["Zr", 0.9315, 0.5508, 0.9153], ["O", 0.2228, 0.6975, 0.4793], ["O", 0.5477, 0.6876, 0.8641], ["O", 0.4619, 0.2116, 0.676], ["O", 0.6342, 0.2608, 0.5698], ["O", 0.9697, 0.2782, 0.7991], ["O", 0.7498, 0.2184, 0.4938], ["Zr", 0.1183, 0.1292, 0.8196], ["O", 0.633, 0.4146, 0.6734], ["O", 0.1101, 0.6146, 0.9885], ["O", 0.9315, 0.3552, 0.7131], ["O", 0.9424, 0.7168, 0.8636], ["Zr", 0.9997, 0.7269, 0.693], ["O", 0.6271, 0.0861, 0.6315], ["Zr", 0.326, 0.0831, 0.6278], ["O", 0.4009, 0.8989, 0.7923], ["Zr", 0.81, 0.3173, 0.5477], ["O", 0.1166, 0.9553, 0.8269], ["O", 0.9364, 0.1333, 0.6783], ["O", 0.2898, 0.7812, 0.8875], ["Zr", 0.5635, 0.088, 0.5596], ["O", 0.8929, 0.4, 0.8846], ["O", 0.8277, 0.4232, 0.6151], ["Zr", 0.6273, 0.587, 0.5352], ["Zr", 0.7269, 0.5681, 0.638], ["O", 0.5011, 0.1532, 0.7525], ["O", 0.7381, 0.6989, 0.5869], ["O", 0.608, 0.1255, 0.9781], ["Zr", 0.1988, 0.9355, 0.887], ["O", 0.0356, 0.0343, 0.4894], ["O", 0.6437, 0.632, 0.9927], ["O", 0.0713, 0.3216, 0.9507], ["O", 0.314, 0.0857, 0.8595], ["P", 0.2057, 0.4766, 0.8583], ["Zr", 0.8815, 0.857, 0.9102], ["Zr", 0.8721, 0.1851, 0.7438], ["O", 0.1695, 0.0745, 0.5857], ["P", 0.6303, 0.5782, 0.8826], ["O", 0.374, 0.3783, 0.453], ["Zr", 0.5474, 0.7828, 0.8036], ["Zr", 0.1262, 0.6419, 0.5288], ["O", 0.1431, 0.8534, 0.7208], ["O", 0.6136, 0.8687, 0.7403], ["O", 0.4316, 0.9651, 0.588], ["O", 0.582, 0.5051, 0.5945], ["O", 0.0326, 0.0852, 0.7543], ["O", 0.8129, 0.9624, 0.8583], ["O", 0.3755, 0.7072, 0.6349]]}, "structure_after_r2scan": {"lattice_angstrom": [[10.88, 0.0, 0.0], [0.0, 10.88, 0.0], [0.0, 0.0, 30.677]], "sites_fractional": [["Si", 0.9783, 0.975, 0.4452], ["Si", 0.2704, 0.271, 0.443], ["Si", 0.9831, 0.4776, 0.4435], ["Si", 0.2786, 0.7676, 0.4389], ["Si", 0.4749, 0.981, 0.4491], ["Si", 0.78, 0.2623, 0.4433], ["Si", 0.4782, 0.473, 0.4386], ["Si", 0.7729, 0.7689, 0.445], ["Si", 0.1267, 0.3756, 0.3993], ["Si", 0.3753, 0.122, 0.4016], ["Si", 0.1247, 0.8729, 0.4005], ["Si", 0.3813, 0.624, 0.3961], ["Si", 0.6291, 0.3665, 0.4001], ["Si", 0.8774, 0.1175, 0.3991], ["Si", 0.6245, 0.8783, 0.4041], ["Si", 0.8752, 0.6235, 0.4011], ["Si", 0.0019, 0.2481, 0.3551], ["Si", 0.2482, 0.0012, 0.3556], ["Si", 0.9999, 0.7482, 0.3554], ["Si", 0.2492, 0.501, 0.354], ["Si", 0.5005, 0.2457, 0.3554], ["Si", 0.7471, 0.9983, 0.3554], ["Si", 0.5063, 0.7529, 0.3548], ["Si", 0.7481, 0.4996, 0.3556], ["Si", 0.125, 0.125, 0.3103], ["Si", 0.375, 0.375, 0.3103], ["Si", 0.125, 0.625, 0.3103], ["Si", 0.375, 0.875, 0.3103], ["Si", 0.625, 0.125, 0.3103], ["Si", 0.875, 0.375, 0.3103], ["Si", 0.625, 0.625, 0.3103], ["Si", 0.875, 0.875, 0.3103], ["Si", 0.0, 0.0, 0.266], ["Si", 0.25, 0.25, 0.266], ["Si", 0.0, 0.5, 0.266], ["Si", 0.25, 0.75, 0.266], ["Si", 0.5, 0.0, 0.266], ["Si", 0.75, 0.25, 0.266], ["Si", 0.5, 0.5, 0.266], ["Si", 0.75, 0.75, 0.266], ["Si", 0.125, 0.375, 0.2217], ["Si", 0.375, 0.125, 0.2217], ["Si", 0.125, 0.875, 0.2217], ["Si", 0.375, 0.625, 0.2217], ["Si", 0.625, 0.375, 0.2217], ["Si", 0.875, 0.125, 0.2217], ["Si", 0.625, 0.875, 0.2217], ["Si", 0.875, 0.625, 0.2217], ["Si", 0.0, 0.25, 0.1773], ["Si", 0.25, 0.0, 0.1773], ["Si", 0.0, 0.75, 0.1773], ["Si", 0.25, 0.5, 0.1773], ["Si", 0.5, 0.25, 0.1773], ["Si", 0.75, 0.0, 0.1773], ["Si", 0.5, 0.75, 0.1773], ["Si", 0.75, 0.5, 0.1773], ["Si", 0.125, 0.125, 0.133], ["Si", 0.375, 0.375, 0.133], ["Si", 0.125, 0.625, 0.133], ["Si", 0.375, 0.875, 0.133], ["Si", 0.625, 0.125, 0.133], ["Si", 0.875, 0.375, 0.133], ["Si", 0.625, 0.625, 0.133], ["Si", 0.875, 0.875, 0.133], ["Si", 0.9934, 0.0056, 0.0843], ["Si", 0.2534, 0.249, 0.0892], ["Si", 0.0027, 0.4986, 0.091], ["Si", 0.2456, 0.7567, 0.0875], ["Si", 0.5017, 0.9954, 0.0893], ["Si", 0.7461, 0.2536, 0.0852], ["Si", 0.4991, 0.4957, 0.0877], ["Si", 0.7466, 0.7576, 0.0897], ["Si", 0.1368, 0.3858, 0.0465], ["Si", 0.3748, 0.1154, 0.0462], ["Si", 0.1144, 0.8734, 0.0386], ["Si", 0.3777, 0.6312, 0.0468], ["Si", 0.6124, 0.3687, 0.038], ["Si", 0.8705, 0.1381, 0.0359], ["Si", 0.6273, 0.8817, 0.0417], ["Si", 0.8705, 0.6227, 0.0517], ["Si", 0.0343, 0.2561, 0.9997], ["Si", 0.2294, 0.0219, 0.9995], ["Si", 0.001, 0.715, 0.0018], ["Si", 0.2341, 0.5355, 0.0012], ["Si", 0.4939, 0.2178, 0.9947], ["Si", 0.7186, 0.0285, 0.9936], ["Si", 0.5288, 0.7236, 0.0026], ["Si", 0.7387, 0.5197, 0.0051], ["Zr", 0.8023, 0.024, 0.6247], ["O", 0.7205, 0.1699, 0.8464], ["O", 0.5046, 0.727, 0.5419], ["Zr", 0.288, 0.7939, 0.6876], ["O", 0.832, 0.7842, 0.7311], ["O", 0.7122, 0.7165, 0.8018], ["O", 0.1874, 0.3788, 0.7336], ["O", 0.5139, 0.0356, 0.4969], ["O", 0.7764, 0.9572, 0.9516], ["Zr", 0.5137, 0.3306, 0.6186], ["O", 0.2667, 0.0194, 0.9473], ["O", 0.4007, 0.9518, 0.6838], ["Zr", 0.381, 0.6418, 0.9133], ["Zr", 0.0141, 0.4302, 0.7604], ["Zr", 0.2329, 0.5338, 0.6371], ["Zr", 0.5923, 0.3108, 0.7258], ["O", 0.6411, 0.466, 0.8436], ["O", 0.3634, 0.4127, 0.6402], ["O", 0.0955, 0.4125, 0.6354], ["P", 0.705, 0.8015, 0.7093], ["Zr", 0.3095, 0.2401, 0.7251], ["O", 0.3901, 0.2509, 0.9576], ["Zr", 0.8122, 0.815, 0.546], ["O", 0.8787, 0.501, 0.8025], ["O", 0.3123, 0.5541, 0.8487], ["O", 0.2616, 0.1517, 0.7807], ["O", 0.5322, 0.5255, 0.4836], ["O", 0.4499, 0.6396, 0.7713], ["O", 0.0318, 0.5262, 0.4906], ["O", 0.8333, 0.4801, 0.9661], ["O", 0.9217, 0.9556, 0.5767], ["O", 0.2029, 0.9214, 0.6457], ["O", 0.7293, 0.721, 0.4944], ["Zr", 0.7871, 0.348, 0.8328], ["O", 0.7383, 0.6123, 0.8964], ["O", 0.3724, 0.8727, 0.4584], ["O", 0.2642, 0.6104, 0.71], ["O", 0.6998, 0.1663, 0.7039], ["O", 0.8766, 0.8709, 0.4657], ["Zr", 0.0761, 0.8716, 0.5974], ["O", 0.2211, 0.2243, 0.4906], ["O", 0.2033, 0.8167, 0.5546], ["O", 0.4252, 0.3855, 0.748], ["O", 0.0391, 0.9256, 0.9177], ["O", 0.2398, 0.3507, 0.8765], ["O", 0.9816, 0.735, 0.5577], ["O", 0.7159, 0.9094, 0.6761], ["Zr", 0.313, 0.5246, 0.7652], ["O", 0.1197, 0.1404, 0.8799], ["Zr", 0.1011, 0.1547, 0.5312], ["Zr", 0.2188, 0.2235, 0.928], ["O", 0.1251, 0.7043, 0.6456], ["Zr", 0.5629, 0.0351, 0.6942], ["O", 0.8866, 0.3658, 0.4532], ["O", 0.7669, 0.4703, 0.5283], ["O", 0.6575, 0.6864, 0.687], ["O", 0.8809, 0.6064, 0.6635], ["O", 0.247, 0.5815, 0.5732], ["Zr", 0.4191, 0.0526, 0.808], ["O", 0.8399, 0.1869, 0.6041], ["O", 0.1555, 0.456, 0.809], ["O", 0.6996, 0.9563, 0.5664], ["O", 0.5307, 0.5112, 0.9137], ["Zr", 0.8842, 0.684, 0.8016], ["O", 0.5986, 0.9794, 0.8259], ["O", 0.2051, 0.1433, 0.6809], ["Zr", 0.3717, 0.7698, 0.5772], ["O", 0.1379, 0.1434, 0.992], ["O", 0.2962, 0.5221, 0.953], ["O", 0.9273, 0.7212, 0.9541], ["Zr", 0.9463, 0.3124, 0.6418], ["O", 0.0987, 0.5342, 0.8848], ["P", 0.729, 0.039, 0.8276], ["Zr", 0.0741, 0.0096, 0.6946], ["O", 0.0129, 0.6176, 0.7495], ["O", 0.4595, 0.7519, 0.9567], ["O", 0.9881, 0.2806, 0.5503], ["O", 0.404, 0.1904, 0.5883], ["O", 0.729, 0.319, 0.7667], ["O", 0.9599, 0.8908, 0.657], ["O", 0.7779, 0.0497, 0.7807], ["Zr", 0.9168, 0.5461, 0.9133], ["O", 0.2237, 0.6926, 0.48], ["O", 0.5374, 0.6758, 0.8619], ["O", 0.4518, 0.2059, 0.6757], ["O", 0.6214, 0.247, 0.5679], ["O", 0.9547, 0.2677, 0.7961], ["O", 0.7515, 0.2096, 0.4919], ["Zr", 0.101, 0.1201, 0.8156], ["O", 0.6231, 0.4072, 0.6711], ["O", 0.1102, 0.6171, 0.9894], ["O", 0.9287, 0.3451, 0.7093], ["O", 0.9271, 0.7136, 0.8631], ["Zr", 0.9913, 0.7179, 0.6921], ["O", 0.6101, 0.0702, 0.6313], ["Zr", 0.3181, 0.0732, 0.6282], ["O", 0.3934, 0.8877, 0.7897], ["Zr", 0.7973, 0.3046, 0.5466], ["O", 0.1198, 0.9504, 0.8263], ["O", 0.9276, 0.1232, 0.6756], ["O", 0.282, 0.7791, 0.8898], ["Zr", 0.5487, 0.072, 0.56], ["O", 0.8785, 0.3914, 0.8834], ["O", 0.822, 0.4161, 0.6142], ["Zr", 0.6234, 0.5829, 0.5335], ["Zr", 0.7198, 0.5598, 0.6364], ["O", 0.4923, 0.1461, 0.7515], ["O", 0.7366, 0.6894, 0.5852], ["O", 0.607, 0.1241, 0.9784], ["Zr", 0.2046, 0.9398, 0.8876], ["O", 0.029, 0.036, 0.4902], ["O", 0.6412, 0.6282, 0.9907], ["O", 0.0662, 0.3158, 0.9512], ["O", 0.3421, 0.0619, 0.864], ["P", 0.1985, 0.4735, 0.8581], ["Zr", 0.8824, 0.8613, 0.9097], ["Zr", 0.8603, 0.1795, 0.7399], ["O", 0.1599, 0.0669, 0.5863], ["P", 0.6165, 0.5627, 0.8795], ["O", 0.3726, 0.3759, 0.4542], ["Zr", 0.5373, 0.7697, 0.8015], ["Zr", 0.1243, 0.6404, 0.5287], ["O", 0.1302, 0.8457, 0.7212], ["O", 0.605, 0.8581, 0.7393], ["O", 0.4156, 0.9512, 0.5886], ["O", 0.5761, 0.4959, 0.5922], ["O", 0.0185, 0.0751, 0.7522], ["O", 0.8138, 0.9566, 0.854], ["O", 0.3711, 0.7039, 0.6385]]}, "definitions": "The barrier for holes is the channel's valence edge less the insulator's, and that for electrons is the insulator's conduction edge less the channel's. By our own rule, the glass's valence edge passes over one filled level for every 20 anions, which in oxides usually puts it 0.2 to 0.7 eV under the highest, and with nitrogen can put it further. Its conduction edge passes over up to as many empty levels that are spread over fewer than ten atoms.", "run_times": ["r²SCAN and HSE06 on the channel's crystal in our DFT code (8 atoms): 26 s on 16 vCPUs (Intel Xeon).", "melt, quench and vibrations of the glass with PET-MAD, 6 runs (107 atoms): 3,050 to 3,135 s each on 4 vCPUs (AMD EPYC).", "r²SCAN relaxation of the glass in our DFT code, 6 runs (107 atoms): 244 to 1,217 s each on 16 vCPUs (AMD EPYC, Intel Xeon).", "levels of the glass in our DFT code, once with HSE06 and twice with dielectric-dependent PBE0, 6 runs (107 atoms): 232 to 484 s each on 16 vCPUs (AMD EPYC, Intel Xeon).", "melt and quench of the insulator on the channel with PET-MAD, 10 runs (217 atoms): 578 to 1,418 s each on 16 vCPUs (AMD EPYC, Intel Xeon).", "r²SCAN relaxation of the stack in our DFT code, 10 runs (217 atoms): 130 to 360 s each on 16 vCPUs (AMD EPYC, Intel Xeon)."]}